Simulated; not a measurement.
{"formula": "CeRh6Si4", "space_group": "P-6m2", "property": "magnetic ground state among collinear orders", "method": {"name": "r²SCAN", "program": "dft", "known_error": "On compounds of Ce, Yb and the actinides in our tests, it told rightly whether a magnet has a net moment or is an antiferromagnet in 29 of 41, and gave moments to 30 of 43 that have no magnetic order."}, "notes": ["The moments are spins alone, and a site's is that within a sphere whose radius is about 0.4 of its atom's shortest bond.", "r²SCAN leaves the 4f electron of trivalent Ce at the Fermi level, which can make an insulator a metal. A partly filled 4f shell has several states in r²SCAN, and a calculation can end in one that is up to 0.1 eV per atom above the lowest.", "The moment on Ce is the spin alone, without the orbital moment, which opposes the spin and is usually larger."], "caution": "Some of these results are doubtful; see the notes after them.", "structure": {"cell": {"a": 6.978, "c": 3.788}, "sites": [["Ce", "1a", 0, 0, 0], ["Rh", "3j", 0.5323, 0.4677, 0], ["Rh", "3k", 0.1986, 0.8014, 0.5], ["Si", "1c", "1/3", "2/3", 0], ["Si", "3k", 0.7978, 0.2022, 0.5]], "relaxed_in": "r²SCAN", "starting_structure": "a calculated one from the Open Quantum Materials Database"}, "values": {"magnetic_order": "antiferromagnetic", "kind_of_order_is_decided_in_this_method": false, "net_moment_μB_per_formula_unit": 0.0, "site_moments_μB": {"Ce": [0.3, -0.3]}, "list_of_orders": [{"order": "the ground state's order (spins opposed in all of the Ce–Ce pairs at 3.79 Å and none at 6.98 Å)", "energy_meV_per_magnetic_atom": -2.1}, {"order": "no moments", "energy_meV_per_magnetic_atom": 0}]}, "ground_state": {"method": "r²SCAN", "program": "dft", "energy_above_hull_meV_per_atom": 0}, "notes_on_the_results": {"notes": ["By their coarse meshes of k-points, the list's energies can be several meV off.", "The magnetic order is undecided, since the lowest states are too close to rank with confidence. The values are for one of them. Spins are opposed in all of the Ce–Ce pairs at 3.79 Å. The spins form alternating (001) layers, 3.8 Å apart. Only some starts reach its moments, and DFT often gives such a metal moments that the real one lacks, so this one's may not be real.", "This is the lowest state found from six collinear starts. The list's distances and energies, per Ce, are from rougher runs with fewer k-points, on the structure relaxed from parallel spins. With the full k-points, and relaxed only where that promised a gain, this state lies 1.3 meV per Ce below the state without moments. Relaxing this order promised next to no gain, so its structure is the one to which the parallel start relaxed."]}}